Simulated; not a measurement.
{"formula": "MgMnGe2O6", "space_group": "C2/c", "property": "effective masses", "method": {"name": "r²SCAN+U without spin–orbit coupling or phonons, as the bare bands' conductivity masses, averaged over each edge's carriers at 300 K", "program": "The DFT code and BoltzTraP2 26.3.1"}, "notes": ["A carrier's mass is the harmonic mean over directions.", "The distance to the next band is the least at one k-point, among the states within 0.1 eV of the edge.", "The masses are averaged over magnetic domains.", "The moments are held in their order, which a real crystal may have lost at 300 K. Another order, even of nearly the same energy, can halve or double a heavy mass.", "These masses can depend strongly on the U, and with the same U two codes differed by a quarter in one of our tests. Real carriers in such a crystal may hop as small polarons, which are left out.", "The remaining notes are on the crystal's structure and ground state.", "In our tests on oxides of divalent Mn or Ni, the gap in r²SCAN with a U was mostly too narrow, by up to 1.8 eV.", "r²SCAN+U can choose the wrong magnetic order, or give one to a crystal that really has none."], "caution": "Some of these results are doubtful; see the notes after them.", "structure": {"cell": {"a": 9.798, "b": 9.049, "c": 5.253, "beta": 102.38}, "sites": [["Mg", "4e", 0, 0.0927, 0.25], ["Mn", "4e", 0, 0.7244, 0.25], ["Ge", "8f", 0.2037, 0.4061, 0.2868], ["O", "8f", 0.1146, 0.0865, 0.6299], ["O", "8f", 0.1216, 0.2536, 0.1312], ["O", "8f", 0.1415, 0.4382, 0.5805]], "relaxed_in": "r²SCAN+U (U = 1.7 eV on Mn)", "starting_structure": "a guess, made by putting other elements into another crystal's structure, and relaxing or resizing it with learned potentials"}, "values": {"electron_mass_mₑ": 0.38, "electron_masses_by_direction_mₑ": {"at 3° from the normal to the ab plane": 0.35, "at 3° from a": 0.38, "along b": 0.4}, "electron_density_of_states_mass_mₑ": 0.37, "effective_density_of_conduction_states_at_300_K_per_cm3": 5.6e+18, "distance_to_the_next_conduction_band_of_its_spin_eV": 2.02, "hole_mass_mₑ": 12, "hole_masses_by_direction_mₑ": {"at 24° from the normal to the ab plane": 7.8, "along b": 15, "along [10−1]": 19}, "hole_density_of_states_mass_mₑ": 12, "effective_density_of_valence_states_at_300_K_per_cm3": 1e+21, "distance_to_the_next_valence_band_of_its_spin_eV": 0.0}, "ground_state": {"method": "r²SCAN+U", "program": "dft", "energy_above_hull_meV_per_atom": 0, "magnetic_order": "antiferromagnetic"}, "notes_on_the_results": {"notes": ["The magnetic cell is twice as large as the crystal's primitive cell. That folds the bands, so the next band can be the same one, brought from another wavevector."], "on_the_method": {"known_error": "We have no test on magnets or on bands as narrow as its holes', whose masses depend strongly on the functional and the U, and whose real carriers often hop as small polarons."}}, "run_times": {"this_property": ["r²SCAN+U single point with band energies, 7 runs (40 atoms, 90 k-points, spin-polarised): from 33 s (bands at 1 k-point) to 4.2 min (bands at 320 k-points) on 16 vCPUs (AMD EPYC), summing to 14 min.", "BoltzTraP2, band interpolation and Boltzmann transport (40 atoms, 6 bands, 605 irreducible k-points): 27 s on 4 vCPUs (AMD EPYC).", "Together these used 3.9 vCPU-hours."]}}